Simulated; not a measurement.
{"material": "amorphous Fe₅₂Ni₂₄B₁₂Co₁₂", "nominal_atomic_percent": {"B": 12.0, "Co": 12.0, "Fe": 52.0, "Ni": 24.0}, "how_its_cells_were_made": "The learned potential PET-OMat-S 1.0 cooled 4 melts of about 100 atoms (starting temperature 2700 to 3100 K) at 75 to 85 K/ps, with its pressure corrected to DFT's, to 45% of their starting temperature, and then to 300 K in a few ps. VASP, in r²SCAN at one k-point, with collinear spin from a ferromagnetic start, then relaxed each glass's atoms and volume at 0 K. So fast a quench leaves more disorder than a real glass has, and the composition may really crystallise or unmix.", "cell": "Number 3 of 4. One cell's values scatter about the glass's.", "atoms_in_the_cell": {"B": 12, "Co": 12, "Fe": 52, "Ni": 24}, "structure": {"method": "A learned potential's quench, relaxed in r²SCAN by VASP.", "cubic_cell_side_angstrom": 10.255, "positions_angstrom": {"B": [[7.84, 1.04, 3.34], [2.85, 5.46, 0.43], [1.32, 0.19, 4.21], [6.72, 3.75, 6.24], [2.92, 0.55, 7.13], [5.03, 0.01, 2.69], [7.49, 3.45, 9.36], [7.51, 8.28, 8.57], [3.56, 2.14, 9.7], [2.3, 6.75, 3.23], [8.55, 8.97, 6.74], [7.22, 2.94, 0.75]], "Co": [[2.82, 9.58, 5.45], [1.62, 8.71, 3.2], [3.22, 0.09, 9.24], [2.64, 5.79, 6.65], [6.61, 8.2, 6.65], [3.82, 3.39, 3.61], [7.45, 9.43, 0.14], [6.11, 7.33, 1.0], [10.02, 2.5, 8.75], [8.73, 4.91, 8.78], [8.47, 4.79, 6.33], [8.06, 2.65, 5.04]], "Fe": [[1.74, 2.42, 3.83], [9.75, 1.36, 4.24], [5.59, 3.59, 1.96], [7.98, 3.15, 2.71], [1.92, 2.1, 8.26], [6.48, 1.21, 1.48], [9.31, 9.27, 3.31], [2.1, 5.0, 4.4], [9.46, 8.92, 8.71], [4.46, 7.81, 5.84], [5.03, 9.4, 0.89], [3.35, 4.11, 8.61], [10.09, 4.06, 4.11], [2.36, 6.27, 8.94], [2.45, 9.56, 1.12], [8.64, 7.54, 5.09], [5.5, 2.94, 9.87], [1.6, 4.62, 2.17], [7.24, 5.11, 0.6], [9.57, 5.37, 1.63], [9.34, 0.75, 7.11], [4.14, 8.18, 3.06], [6.05, 5.79, 2.78], [3.77, 1.64, 5.4], [7.18, 10.23, 7.83], [0.08, 6.51, 9.62], [4.6, 6.26, 7.76], [5.24, 9.82, 4.76], [4.33, 2.1, 7.73], [1.03, 4.3, 10.11], [6.92, 9.45, 2.68], [0.22, 9.13, 5.57], [7.98, 1.36, 9.59], [0.24, 0.42, 9.9], [2.25, 3.47, 6.24], [3.1, 8.34, 7.77], [6.22, 1.63, 6.2], [1.18, 9.88, 7.71], [8.9, 0.88, 1.55], [5.84, 1.64, 3.76], [10.14, 3.05, 6.35], [8.79, 6.88, 7.46], [3.73, 7.57, 0.1], [6.44, 5.95, 5.98], [7.74, 10.14, 5.15], [4.55, 4.01, 6.16], [4.31, 5.86, 4.59], [6.42, 7.65, 4.17], [4.1, 1.42, 1.32], [8.19, 5.43, 3.93], [5.43, 8.54, 8.86], [1.74, 2.03, 0.56]], "Ni": [[0.22, 6.73, 3.41], [8.32, 7.22, 10.22], [0.87, 0.55, 2.27], [6.09, 4.28, 8.07], [8.19, 7.31, 2.38], [3.45, 3.66, 0.9], [6.71, 6.47, 8.72], [6.12, 3.99, 4.34], [1.64, 6.94, 1.28], [9.1, 3.33, 0.42], [3.77, 5.84, 2.16], [0.12, 2.8, 2.19], [2.08, 7.39, 5.13], [7.89, 2.71, 7.55], [5.54, 0.68, 9.4], [0.75, 4.79, 7.78], [1.5, 8.45, 9.58], [1.31, 1.19, 5.94], [10.03, 8.61, 1.11], [4.9, 5.42, 10.15], [3.19, 0.46, 3.3], [4.77, 10.04, 7.11], [0.19, 5.87, 5.66], [0.84, 7.4, 7.39]]}}, "density": {"method": "The volume that VASP's r²SCAN gave after the learned potential's quench.", "known_error": "Against 31 measured amorphous metals it was 3% high on average, and its root-mean-square error in a change was 9%.", "g_per_cm3": 7.93}}